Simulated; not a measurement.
{"material": "amorphous SiO₂/largely crystalline HfO₂ with an oxide layer of 50% Dy and 50% Nb", "family": "dipole layers between amorphous silica and largely crystalline hafnia", "design": {"dopant": "Dy", "codopant": "Nb", "share": 50}, "added_cations_1e14_per_cm2": {"Dy": 3.63, "Nb": 3.63}, "method": "Learned potentials made this structure. NEP89 quenched the two films, and PET-MAD relaxed them, and then, with every mass set to 25 u, melted the middle of the stack at 5000 K, held it at 3200 K for 4.5 ps, cooled it to 1400 K in 9 ps and then to 100 K, and relaxed it. r²SCAN in our DFT code at 500 eV (PAW, Γ point, dipole correction) then relaxed it for up to 12 steps, towards 0.12 eV/Å. Atoms tagged 0 stayed where the potentials put them, and those tagged 2 moved as one body. The undoped stacks' and crystalline oxides' values were calculated beforehand in our DFT code, with the same PAW files. A threshold shift is the vacuum step of a blank, which is the same stack with a layer of HfO₂, less this stack's. The learned potential is poor for open 4f shells, so it melted Y in place of Dy, and only the DFT relaxation tells the two apart. There Dy is trivalent, with its 4f electrons held in the core, so their levels are left out of the gap.", "check_against_measurements": "This method missed its check: for six elements, differences between mean shifts were 0.32 V off, where 0.25 was allowed and predicting no change gives 0.44. That supports a large change's direction, and not its size. The other quantities are unchecked. Measured with Dy alone, in other stacks: about −0.25 V from a 1 nm cap, of which an unknown share reached the interface (Van Elshocht et al., Journal of Vacuum Science and Technology B 27, 209, 2009). No measured shift was compared for Nb.", "limits": "There is no silicon channel, gate metal or fixed charge, and the layer was put at the interface by hand. The potentials have no explicit long-range electrostatics. PET-MAD's energies favour large dipoles more than r²SCAN's do, so it probably exaggerates differences between layers. The slab's free faces can set its gap. The melt's height is fixed by an assumed volume for each oxide, which the added thickness mostly repeats.", "note": "This is one small glass. Its step scatters from glass to glass by 0.6 to 1.2 V, depending on the layer, so only the mean of many is a prediction. A state's shares are as our DFT code divides it among the atoms, and another division would give other shares.", "caution": "Some of these results are doubtful; see the notes after them.", "zero_of_the_shifts": "The blank only adds HfO₂ to HfO₂, which should shift nothing, yet its vacuum step lies 0.26 ± 0.05 V from that of the stack with no layer, for an unknown cause. So the zero of these shifts is unsure by about that much, and those from the blank were mostly more negative than the measured ones.", "threshold_shift_of_all_cells_V": {"mean": -0.308, "standard_error": 0.074, "cells": 126, "mean_from_the_stack_with_no_layer": -0.041}, "r2SCAN": {"vacuum_step_hafnia_less_silica_eV": -1.417, "slab_gap_eV": 3.204, "highest_filled_state_shares": {"Si": 0.04, "O": 0.94, "Hf": 0.0, "Dy": 0.01, "Nb": 0.01}, "lowest_empty_state_shares": {"Si": 0.0, "O": 0.34, "Hf": 0.05, "Dy": 0.02, "Nb": 0.59}, "threshold_shift_V": 0.17, "largest_force_left_eV_per_angstrom": 0.103, "dopants": {"Dy": {"effective_coordination_number": 5.69, "oxygen_bond_angstrom": 2.276, "share_of_its_oxygens_on_Si": 0.33, "share_of_its_oxygens_on_Hf": 0.54}, "Nb": {"effective_coordination_number": 4.6, "oxygen_bond_angstrom": 1.922, "share_of_its_oxygens_on_Si": 0.15, "share_of_its_oxygens_on_Hf": 0.55}}, "Si_O_Si_bridges": 43, "oxygens_on_one_Si": 9, "O_O_bonds": 0}, "structure_from_the_learned_potentials": {"cell_angstrom": [10.5, 10.5, 29.0], "elements": "Si O O O O O O Si O Si O O Si O Si Si O O O O O O O Si O Si Si Si O Si O O Si O Si O O O Si Si O O O O O O Si Si O O O O O O Si Si O O O O O Si Si O O O O Si O Si O Si Hf O O Hf O O Hf Hf Hf O O Hf O O Hf O O O O O O Hf Hf O O Hf O O O O O O O O Hf O O Hf O O Hf Hf O O Hf O O O O O O Hf O Hf O O O Hf O O O Hf Hf Hf Hf O O O O O Hf Hf O O Dy O Nb Nb O O Nb O Dy O Dy O O O O O O Dy O O O Nb", "tags": "111010101010111010011001010101100011111010010110000111001101001101000001211112221112221121212212111211121112221221221211222121111212212121212222111111111111111111111111", "positions_angstrom": [[4.507, 2.88, 14.902], [10.066, 7.698, 19.59], [9.297, 7.492, 16.787], [4.388, 4.452, 5.95], [3.244, 8.269, 11.531], [7.135, 4.186, 5.883], [0.499, 5.545, 14.076], [8.097, 5.47, 6.258], [9.803, 3.992, 16.977], [2.338, 1.19, 5.694], [8.332, 9.32, 11.39], [5.652, 2.505, 7.327], [5.596, 7.455, 9.496], [7.032, 6.737, 9.611], [8.103, 5.232, 11.671], [0.326, 8.301, 8.319], [5.382, 9.155, 13.067], [5.387, 7.601, 7.928], [7.51, 8.94, 6.861], [5.356, 3.939, 13.934], [3.939, 5.424, 12.346], [2.685, 3.723, 7.662], [7.8, 0.941, 7.452], [10.447, 4.255, 13.307], [9.202, 10.196, 5.306], [4.729, 1.757, 10.443], [0.176, 9.542, 5.637], [3.444, 6.473, 11.256], [9.549, 5.746, 5.557], [0.583, 2.304, 11.166], [8.86, 6.66, 11.511], [5.148, 8.707, 5.666], [6.307, 1.23, 8.099], [0.181, 9.492, 7.251], [1.646, 8.08, 10.832], [9.035, 1.403, 16.835], [9.588, 8.101, 9.339], [4.436, 6.437, 10.016], [7.356, 5.271, 8.969], [5.132, 10.328, 5.922], [7.98, 4.461, 10.218], [1.743, 5.409, 5.722], [5.978, 4.854, 8.164], [1.872, 6.452, 10.906], [0.517, 6.892, 7.529], [0.774, 3.721, 11.983], [5.217, 4.367, 12.368], [0.481, 6.482, 5.955], [0.49, 7.967, 5.169], [2.345, 2.781, 5.237], [3.814, 0.568, 5.377], [5.481, 8.8, 10.366], [1.631, 8.598, 9.299], [8.898, 4.422, 12.797], [2.765, 4.144, 6.092], [6.256, 7.944, 6.597], [5.425, 1.58, 15.178], [4.32, 0.444, 11.341], [8.501, 5.274, 7.834], [9.614, 1.739, 11.082], [6.557, 0.323, 5.259], [7.849, 10.387, 6.19], [4.71, 9.395, 11.676], [2.936, 9.811, 13.794], [1.267, 0.123, 5.065], [1.193, 2.444, 9.627], [5.297, 0.058, 7.548], [2.272, 2.344, 8.407], [1.971, 1.234, 7.278], [5.749, 4.013, 6.773], [7.004, 6.656, 5.978], [9.261, 8.134, 10.955], [9.905, 2.164, 23.5], [7.519, 9.184, 18.412], [6.951, 3.986, 20.112], [0.652, 5.77, 19.827], [3.194, 0.508, 16.066], [3.507, 3.913, 23.927], [2.064, 7.412, 22.405], [4.655, 5.661, 23.493], [3.178, 0.413, 18.022], [10.029, 0.038, 19.492], [4.396, 4.149, 19.786], [9.903, 5.664, 23.509], [5.905, 5.662, 21.908], [5.947, 0.411, 23.874], [0.595, 1.992, 19.785], [1.479, 3.832, 20.158], [8.755, 7.415, 23.935], [6.799, 2.074, 18.264], [8.758, 0.42, 23.935], [1.934, 0.459, 20.265], [8.756, 3.912, 23.93], [4.653, 9.159, 23.499], [0.985, 9.115, 19.828], [0.654, 9.157, 21.923], [1.268, 1.674, 17.895], [8.097, 3.858, 18.195], [2.3, 7.28, 16.35], [0.698, 3.915, 23.873], [7.096, 7.344, 20.264], [7.276, 3.71, 16.247], [9.226, 2.488, 19.307], [3.182, 9.16, 22.111], [9.365, 8.991, 14.148], [7.124, 10.015, 15.702], [3.183, 4.118, 17.893], [8.434, 2.165, 22.111], [0.698, 0.414, 23.873], [7.32, 7.414, 22.402], [10.438, 3.072, 14.458], [3.506, 7.412, 23.926], [9.905, 9.163, 23.51], [5.626, 5.74, 19.716], [8.433, 9.166, 22.124], [3.179, 5.662, 22.11], [8.327, 0.632, 18.68], [0.661, 2.163, 21.918], [1.768, 3.736, 16.374], [4.692, 9.461, 17.7], [0.653, 5.666, 21.921], [3.185, 2.161, 22.117], [5.947, 3.918, 23.874], [5.456, 2.294, 19.779], [3.507, 0.41, 23.93], [5.79, 9.266, 19.657], [7.12, 0.445, 20.312], [3.888, 2.282, 18.357], [6.975, 5.765, 18.047], [7.321, 0.415, 22.407], [1.903, 7.338, 20.369], [8.432, 5.665, 22.12], [5.946, 7.408, 23.869], [8.401, 7.255, 18.664], [7.318, 3.915, 22.401], [7.427, 1.73, 15.558], [4.653, 2.162, 23.506], [4.398, 5.777, 17.811], [5.907, 2.168, 21.923], [9.301, 5.385, 19.093], [0.697, 7.414, 23.883], [5.908, 9.158, 21.916], [2.069, 3.912, 22.401], [2.07, 0.411, 22.402], [4.638, 7.58, 19.49], [4.343, 3.873, 16.169], [5.966, 5.535, 15.946], [0.311, 8.52, 11.596], [8.25, 8.467, 15.417], [2.113, 0.862, 14.048], [3.199, 2.454, 14.068], [0.654, 0.78, 15.188], [0.306, 2.519, 16.266], [2.24, 9.062, 18.282], [4.86, 9.727, 15.151], [4.882, 7.602, 16.047], [9.277, 0.292, 12.619], [4.618, 0.392, 19.784], [8.059, 1.542, 13.824], [7.279, 7.022, 14.892], [6.519, 5.277, 12.103], [1.286, 1.18, 12.271], [1.717, 5.578, 18.197], [0.609, 5.886, 16.172], [3.622, 1.969, 9.295], [4.941, 3.087, 11.398], [6.156, 1.436, 9.69], [3.669, 7.65, 17.5]]}, "structure_after_r2SCAN": {"cell_angstrom": [10.5, 10.5, 29.0], "elements": "Si O O O O O O Si O Si O O Si O Si Si O O O O O O O Si O Si Si Si O Si O O Si O Si O O O Si Si O O O O O O Si Si O O O O O O Si Si O O O O O Si Si O O O O Si O Si O Si Hf O O Hf O O Hf Hf Hf O O Hf O O Hf O O O O O O Hf Hf O O Hf O O O O O O O O Hf O O Hf O O Hf Hf O O Hf O O O O O O Hf O Hf O O O Hf O O O Hf Hf Hf Hf O O O O O Hf Hf O O Dy O Nb Nb O O Nb O Dy O Dy O O O O O O Dy O O O Nb", "tags": "111010101010111010011001010101100011111010010110000111001101001101000001211112221112221121212212111211121112221221221211222121111212212121212222111111111111111111111111", "positions_angstrom": [[4.172, 2.73, 14.673], [9.631, 7.444, 19.316], [8.902, 7.269, 16.533], [4.388, 4.452, 5.95], [3.19, 8.19, 11.456], [7.135, 4.186, 5.883], [0.411, 5.371, 13.909], [8.097, 5.47, 6.258], [9.412, 3.75, 16.667], [2.338, 1.19, 5.694], [8.293, 9.3, 11.312], [5.652, 2.505, 7.327], [5.573, 7.419, 9.485], [7.016, 6.721, 9.611], [7.989, 5.217, 11.641], [0.326, 8.301, 8.319], [5.274, 9.007, 13.025], [5.387, 7.601, 7.928], [7.51, 8.94, 6.861], [5.117, 3.824, 13.824], [3.822, 5.373, 12.256], [2.685, 3.723, 7.662], [7.8, 0.941, 7.452], [10.315, 4.119, 13.13], [9.202, 10.196, 5.306], [4.698, 1.695, 10.418], [0.176, 9.542, 5.637], [3.367, 6.425, 11.153], [9.549, 5.746, 5.557], [0.439, 2.205, 11.022], [8.779, 6.631, 11.514], [5.148, 8.707, 5.666], [6.307, 1.23, 8.099], [0.181, 9.492, 7.251], [1.584, 8.042, 10.806], [8.672, 1.176, 16.559], [9.588, 8.044, 9.33], [4.41, 6.382, 9.959], [7.35, 5.263, 8.955], [5.132, 10.328, 5.922], [7.92, 4.431, 10.203], [1.743, 5.409, 5.722], [5.978, 4.854, 8.164], [1.801, 6.41, 10.788], [0.517, 6.892, 7.529], [0.623, 3.64, 11.8], [5.1, 4.326, 12.275], [0.481, 6.482, 5.955], [0.49, 7.967, 5.169], [2.345, 2.781, 5.237], [3.814, 0.568, 5.377], [5.431, 8.761, 10.343], [1.609, 8.629, 9.301], [8.748, 4.356, 12.743], [2.765, 4.144, 6.092], [6.256, 7.944, 6.597], [5.049, 1.397, 14.92], [4.288, 0.392, 11.321], [8.501, 5.274, 7.834], [9.458, 1.668, 10.956], [6.557, 0.323, 5.259], [7.849, 10.387, 6.19], [4.634, 9.332, 11.637], [2.741, 9.68, 13.524], [1.267, 0.123, 5.065], [1.116, 2.396, 9.534], [5.297, 0.058, 7.548], [2.272, 2.344, 8.407], [1.971, 1.234, 7.278], [5.749, 4.013, 6.773], [7.004, 6.656, 5.978], [9.216, 8.092, 10.938], [9.45, 1.92, 23.193], [7.084, 8.921, 18.114], [6.53, 3.738, 19.81], [0.23, 5.536, 19.533], [2.774, 0.361, 15.815], [3.052, 3.668, 23.62], [1.61, 7.167, 22.098], [4.201, 5.416, 23.186], [2.733, 0.198, 17.811], [9.584, -0.207, 19.203], [3.985, 3.912, 19.516], [9.448, 5.419, 23.202], [5.45, 5.418, 21.601], [5.492, 0.166, 23.567], [0.142, 1.745, 19.49], [1.053, 3.584, 19.825], [8.3, 7.17, 23.628], [6.385, 1.811, 17.942], [8.304, 0.176, 23.628], [1.502, 0.216, 19.954], [8.301, 3.667, 23.623], [4.199, 8.914, 23.192], [0.535, 8.87, 19.532], [0.2, 8.912, 21.616], [0.838, 1.374, 17.622], [7.696, 3.621, 17.906], [1.863, 7.106, 16.061], [0.243, 3.67, 23.566], [6.66, 7.104, 19.97], [6.88, 3.503, 16.01], [8.786, 2.232, 19.018], [2.728, 8.916, 21.804], [8.996, 8.791, 13.961], [6.752, 9.867, 15.53], [2.782, 3.898, 17.656], [7.979, 1.92, 21.804], [0.244, 0.169, 23.566], [6.865, 7.169, 22.094], [10.229, 2.857, 14.181], [3.052, 7.167, 23.619], [9.451, 8.918, 23.203], [5.195, 5.514, 19.424], [7.978, 8.921, 21.817], [2.724, 5.417, 21.803], [7.894, 0.367, 18.361], [0.207, 1.918, 21.611], [1.38, 3.456, 16.195], [4.242, 9.249, 17.426], [0.198, 5.422, 21.614], [2.731, 1.916, 21.81], [5.493, 3.674, 23.566], [5.056, 2.043, 19.471], [3.053, 0.165, 23.622], [5.351, 9.023, 19.362], [6.68, 0.212, 19.996], [3.487, 2.046, 18.082], [6.562, 5.534, 17.772], [6.866, 0.17, 22.1], [1.469, 7.105, 20.069], [7.977, 5.42, 21.813], [5.492, 7.164, 23.562], [7.975, 7.008, 18.38], [6.863, 3.67, 22.094], [7.042, 1.532, 15.308], [4.199, 1.917, 23.199], [3.988, 5.567, 17.552], [5.453, 1.924, 21.616], [8.904, 5.144, 18.765], [0.242, 7.169, 23.576], [5.453, 8.913, 21.609], [1.614, 3.667, 22.094], [1.615, 0.166, 22.095], [4.2, 7.356, 19.23], [3.957, 3.67, 15.965], [5.558, 5.354, 15.716], [0.264, 8.449, 11.603], [7.851, 8.287, 15.189], [1.874, 0.689, 13.894], [2.876, 2.355, 13.822], [0.251, 0.532, 14.827], [-0.081, 2.26, 15.998], [1.797, 8.838, 17.998], [4.512, 9.554, 15.012], [4.45, 7.388, 15.795], [9.183, 0.282, 12.579], [4.176, 0.149, 19.513], [7.728, 1.441, 13.594], [6.879, 6.839, 14.678], [6.4, 5.247, 12.065], [1.124, 1.07, 12.094], [1.341, 5.409, 17.923], [0.168, 5.707, 15.968], [3.586, 1.923, 9.289], [4.874, 3.05, 11.318], [6.134, 1.403, 9.687], [3.213, 7.418, 17.224]]}, "notes_on_the_results": {"known_limit": "Where our DFT code holds a lanthanide's 4f shell in the core, it uses pslibrary's PAW files with an added f projector. That projector was set by agreement with VASP, so a repeat in VASP isn't wholly independent. "}, "run_times": ["melt and quench of 2 cells with the learned potential PET-MAD, 64 runs (168 atoms): 1,987 to 5,715 s each on 4 vCPUs (AMD EPYC, Intel Xeon).", "r²SCAN relaxation in our DFT code, 127 runs (168 atoms): 121 to 622 s each on 16 vCPUs (AMD EPYC, Intel Xeon).", "HSE06 single point in our DFT code, 4 runs (168 atoms): 424 to 1,151 s each on 16 vCPUs (AMD EPYC, Intel Xeon)."]}